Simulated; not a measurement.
{"step": "TiCpCl3* → TiCpCl2* + Cl*", "covered_by": "H*, 24 in the cell, or 17.1 a nm²", "abbreviations": {"Cp": "cyclopentadienyl, C5H5"}, "face": "Al₃Ti(110)", "about": "Part of a network of reactions for the thermal atomic layer deposition of Al3Ti on itself. The slab was cut from the crystal at rev-vdW-DF2's lattice (a = 3.833, c = 8.610 Å), and is 8.1 Å thick, with its lowest 57% of atoms held and Al outermost. In rev-vdW-DF2 it had the lowest surface energy of 23 endings of 9 low-index faces that aren't polar, each in its smallest cell, at chemical potentials midway between those of the film's equilibria with its two neighbouring solids. In rev-vdW-DF2's tests of this slab with Cl, CO and an adatom, a finer k-mesh than the energies' moved an energy of adsorption by up to 0.03 eV (1.9%), a wider cell (where the site was the same) by 0.007 eV (0.5%), and more held layers by 0.07 eV (4.5%), where the percentages are of those energies' mean size.", "method": "Plane-wave PAW DFT in our DFT code. rev-vdW-DF2 made the structures and vibrations, from starts that learned potentials proposed, and r²SCAN+rVV10, optB88-vdW and RPBE are single points on those structures. optB88-vdW is close kin to rev-vdW-DF2, so their agreement shows little. RPBE has no dispersion, so it binds large fragments too weakly, to the slab and to each other. A star marks what is adsorbed. Energies are electronic, with no zero-point energy unless they say so. PET-MAD ran with D3 dispersion. The slab is Al66Ti18, with its lowest 48 atoms held, in a cell of 1.40 nm² by 27.5 Å, with a dipole correction. Its k-mesh is 2×2 shifted for structures and 3×3 shifted for energies, which are extrapolated from a Gaussian smearing of 0.2 eV. Each energy had a search for lower electronic states. rev-vdW-DF2's also tested for a magnet, and the other methods have spin only where it found one. In a bond or a structure the slab's atoms are marked (s) and the layer's (l), and z is from the slab's highest atom under the layer alone. Atoms count as bonded within 1.22 times the sum of their covalent radii plus 0.1 Å, and hollows of different stacking aren't told apart. Wavenumbers are with the slab held still, so by the reduced mass the stretch of a bond to one of its atoms is too low, by up to about half where that atom is much the lighter. The layer is held still too, so the stretch of a heavy atom's bond to one of its light atoms can be several times too low. The layer's copies are spectators, and whatever the equation names is added to them. Every structure has that same count, which stay whole on the slab but are arranged anew, and its energy is taken against the layer alone, as its own search arranged it, which needn't be the lowest way. What is added can squeeze the spectators into the rest of a small cell, which can cost more than on a wide face at this coverage. Only a metal atom that is added, bare or in a complex, may bond to spectators, and not if one of its ligands is their like. Any other bond to one counts as another species, and so as another step. Whether such a layer would form, or last at a process's temperature, isn't tested here. Each reactant and product is at its lowest found, in a cell of its own with the whole layer. But TiCpCl3* was sought by landing the free molecule, so a lower form may lie behind a barrier. A path may pass through such a form, and the values still count from the given one.", "the_layer_alone_in_rev-vdW-DF2": {"copies_by_their_bonds": {"H to 2 Al": 11, "H to 1 Al and 1 Ti": 8, "H to 2 Al and 1 Ti": 5}}, "search": "The learned potential PET-MAD began 18 scans and 40 guesses with the bonds half made, tried tops in 64 further arrangements of the spectators, and refined the lowest. DFT tried 3 of its lowest paths, and a lower one may exist. Moves between sites, of the spectators too, are taken to be faster than the step.", "known_errors": ["Against 15 barriers of small molecules on Ru, Rh, Ir and NiAl, derived from measurements (three are those of functionals that match molecular beams, one of them RPBE), the mean absolute error was 0.41 eV (46% of the mean size) in rev-vdW-DF2, 0.50 (55%) in r²SCAN+rVV10, 0.35 (39%) in optB88-vdW and 0.16 (18%) in RPBE. On average rev-vdW-DF2 put the 7 from the gas 0.56 eV (77%) too low, the 5 splittings on the surface 0.29 eV (31%) too low and the 3 recombinations 0.28 eV (22%) too high. In rev-vdW-DF2, 29 differences between them of over 0.2 eV (0.87 on average) were 58% off, and 86% had the right sign. So rev-vdW-DF2 missed our pass mark (0.2 eV and 25%, with differences under 50% off and 85% right in sign). RPBE met it. Trends between faces are barely tested. No measured case had a halogen, a precursor or a large ligand, or was on Mo or a silicide.", "In all 26 whole reactions that were checked against tabulated enthalpies (of metal halides, carbonyls and RuO₄), all four methods put the way from the gaseous precursor to the film too far uphill, by a mean 1.6 to 1.9 eV a molecule (47% to 57% of the mean size). Their spread doesn't show this error, and how it's shared among the steps is unknown.", "That check is of clean faces. Among spectators only two values were checked, water's binding among O on Ru and CO's barrier to burning among O on Rh (with 0.44 of a layer, against the measured 0.5), and the mean absolute error was 0.18 eV (20% of the mean size) in rev-vdW-DF2, 0.33 (37%) in r²SCAN+rVV10, 0.18 (21%) in optB88-vdW and 0.27 (30%) in RPBE. These are too few for a pass.", "A lower arrangement may exist. A fragment that is no step's reactant has seldom had such a start.", "Of 161 random states and tops on covered faces, a search twice as long from another seed found one lower by over 0.1 eV for 29 (18%), by 1.12 eV at most, and only a higher one for 25. It found one for 1 of the 2 that had none.", "In 14 random cases with no spin in the narrower cells, VASP's r²SCAN+rVV10 gave the saddles' heights over their two ends within 0.008 eV of this program's on average (1.0% of their mean size), and 0.04 eV at worst."], "outcome": "The top is a saddle that was converged on DFT's forces, with a negative curvature along its mode. DFT relaxations from its two sides gave the structures before and after it. Those could stop at 0.05 eV/Å, so either may be a shelf and no true minimum.", "top_above_the_reactants_eV": {"covered": {"rev-vdW-DF2": 0.22, "r²SCAN+rVV10": 0.24, "optB88-vdW": 0.23, "RPBE": 0.1, "range": "0.14 eV, 71% of their mean size (0.02 eV without RPBE)"}, "clean": {"r²SCAN+rVV10": 0.4, "RPBE": 0.58}}, "top_above_the_free_molecule_eV": {"covered": {"rev-vdW-DF2": -0.89, "r²SCAN+rVV10": -1.27, "optB88-vdW": -1.02, "RPBE": 0.36, "range": "1.63 eV, 184% of their mean size (0.38 eV without RPBE)", "signs": "differ, but only by RPBE's"}, "clean": {"r²SCAN+rVV10": -0.72, "optB88-vdW": -0.78, "RPBE": 0.47}}, "rise_of_the_top_from_the_clean_face_eV": {"r²SCAN+rVV10": -0.55, "optB88-vdW": -0.24, "RPBE": -0.11, "signs": "agree"}, "rates": {"about": "By transition-state theory, at kT/h over the highest in free energy of the top and the two sides, with no tunnelling, diffusion or count of equivalent paths. Where two fragments meet, a constant is per site, and is to be multiplied by both coverages. The adsorbate's atoms vibrate harmonically on a rigid slab, with imaginary modes and those under 50 cm⁻¹ raised to that, which understates the entropy of what is loosely bound. They leave out the layer's own vibrations and the entropy of its arrangements. The products apart have no energy here, so no rise to them is counted.", "°C": [200, 300, 400], "forward": {"rev-vdW-DF2_zero_point_change_to_the_top_eV": -0.01, "rev-vdW-DF2_prefactor_over_the_top_at_300_°C_per_s": "4.5e+12", "log10_rate_constant_per_s": {"rev-vdW-DF2": [10.4, 10.8, 11.1], "r²SCAN+rVV10": [10.2, 10.6, 10.9], "optB88-vdW": [10.4, 10.8, 11.1], "RPBE": [11.7, 11.9, 12.0], "range": [1.5, 1.3, 1.1], "range_without_RPBE": [0.2, 0.2, 0.2]}}, "from_the_gas": {"about": "Of an ideal gas that is trapped at every collision, and then either leaves or takes this step, on 15 sites a nm². It assumes a free way to where the path begins, which may be a ready hole in the layer, so the real chance may be orders of magnitude lower.", "collisions_per_site_and_s_at_10_Pa": [5500.0, 5000.0, 4600.0], "log10_chance_per_collision_if_the_way_in_is_free": {"rev-vdW-DF2": [0.0, 0.0, -0.1], "r²SCAN+rVV10": [0.0, 0.0, 0.0], "optB88-vdW": [0.0, 0.0, 0.0], "RPBE": [-9.9, -9.1, -8.5], "range": [9.9, 9.1, 8.5], "range_without_RPBE": [0.0, 0.0, 0.1]}}}, "in_rev-vdW-DF2": {"apart": {"TiCpCl3*": "Cl to 1 Al (×3); Ti to a spectator's H"}, "along_the_path": {"before": {"eV_against_the_top_on_the_structures_mesh": -0.22, "parting_Ti1–Cl13_Å": 2.52, "bonded": "Cl to 1 Al (×3); Ti to a spectator's H"}, "top": {"eV_against_the_top_on_the_structures_mesh": 0.0, "parting_Ti1–Cl13_Å": 3.53, "bonded": "Cl to 1 Al (×3); Ti to a spectator's H"}, "after": {"eV_against_the_top_on_the_structures_mesh": -0.35, "parting_Ti1–Cl13_Å": 5.04, "bonded": "Ti to 1 Al; Cl to 1 Al (×2); Cl to 2 Al; Ti to a spectator's H"}}, "at_the_top": {"bonds_to_the_slab_Å": {"Cl12–Al(s)": [2.38], "Cl13–Al(s)": [2.23], "Cl14–Al(s)": [2.39]}, "own_bonds_Å": {"Ti1–C2": 2.3, "Ti1–C4": 2.35, "C2–C4": 1.42, "Ti1–C6": 2.37, "C4–C6": 1.42, "Ti1–C8": 2.33, "C6–C8": 1.42, "Ti1–C10": 2.29, "C2–C10": 1.43, "C8–C10": 1.43, "Ti1–Cl12": 2.44, "Ti1–Cl14": 2.41}, "bader_charge_e": -1.16, "bader_charges_e": {"Ti1": 1.57, "C2": -0.16, "C4": -0.12, "C6": -0.12, "C8": -0.14, "C10": -0.15, "Cl12": -0.78, "Cl13": -0.82, "Cl14": -0.75}, "work_function_eV": {"the_layer_alone": 4.11, "with_it": 3.89}, "moment_of_the_cell_μB": 1.23, "wavenumbers_cm-1": "47i 46 53 59 62 88 98 124 138 165 196 209 232 257 261 337 344 381 592 596 781 793 815 824 829 875 901 1003 1009 1053 1058 1121 1251 1353 1362 1421 1427 3132 3136 3146 3152 3160", "to_the_nearest_spectators_Å": ["Ti1–H(l) 1.80", "H7–H(l) 2.56", "Cl14–H(l) 2.64"], "structure_Å": "Ti1 0.00 0.00 2.82; C2 0.20 -0.39 5.08; H3 1.12 -0.12 5.59; C4 -0.10 -1.65 4.49; H5 0.57 -2.51 4.45; C6 -1.39 -1.58 3.91; H7 -1.88 -2.37 3.36; C8 -1.90 -0.28 4.14; H9 -2.86 0.10 3.78; C10 -0.92 0.46 4.86; H11 -1.01 1.50 5.18; Cl12 -0.92 2.18 2.22; Cl13 2.38 2.54 2.24; Cl14 2.06 -1.12 2.26; Al(s) -0.75 2.75 -0.09; Al(s) 2.06 2.80 0.05; Al(s) 2.16 -1.77 -0.04; H(l) -0.57 -1.20 1.59; H(l) -2.19 -2.47 0.82; H(l) 3.68 -2.54 0.73"}}, "notes": ["The two faces' tops are bound in unlike ways, so their difference includes a change of path.", "In RPBE the reactant lies above the free molecule at this structure, so barriers and rates from that state mean little there."], "doubts": ["The barrier to getting through the layer from the gas has no estimate here, and may be what limits this step.", "Some of these results are doubtful; see the notes after them."], "notes_on_the_results": {"doubts": ["TiCpCl3* on the clean face has a moment in r²SCAN+rVV10 that differs from rev-vdW-DF2's by over 2 μB, so that energy may include the slab's own magnetism.", "The clean face's top has a moment in r²SCAN+rVV10 that differs from rev-vdW-DF2's by over 2 μB, so that energy may include the slab's own magnetism."]}, "run_times": ["a search for a fragment's layers with the learned potential PET-MAD (117 atoms): 3,284 s on 16 vCPUs (AMD EPYC).", "anneals by molecular dynamics, and relaxations with a learned potential, and not DFT (108 atoms): 107 s on one shared H100.", "relaxations with a learned potential, and not DFT (108 atoms): 2 s on one shared H100.", "rev-vdW-DF2 relaxation of a slab in our DFT code, 5 runs (108 atoms): 65 to 125 s each on 16 vCPUs (AMD EPYC, Intel Xeon).", "rev-vdW-DF2 single point on a slab in our DFT code, with a search for lower electronic states, 3 runs (108 atoms): 59 to 300 s each on 16 vCPUs (AMD EPYC, Intel Xeon).", "a search for a fragment's poses with the learned potential PET-MAD (98 atoms): 446 s on 16 vCPUs (AMD EPYC).", "a search for a step's saddles with the learned potential PET-MAD, 2 runs (98 to 122 atoms): 3,173 to 3,312 s each on 16 vCPUs (Intel Xeon).", "a search for a fragment's poses among spectators with the learned potential PET-MAD (122 atoms): 615 s on 16 vCPUs (Intel Xeon).", "rev-vdW-DF2 search for a saddle and its ends in our DFT code, with the learned potential PET-MAD choosing the steps (122 atoms): 2,462 s on 16 vCPUs (Intel Xeon).", "r²SCAN+rVV10 single point on a slab in our DFT code, with a search for lower electronic states (108 atoms): 124 s on 16 vCPUs (AMD EPYC).", "optB88-vdW single point on a slab in our DFT code, with a search for lower electronic states (108 atoms): 44 s on 16 vCPUs (AMD EPYC).", "RPBE single point on a slab in our DFT code, with a search for lower electronic states (108 atoms): 29 s on 16 vCPUs (AMD EPYC).", "rev-vdW-DF2 single point on a slab in our DFT code, with a search for lower electronic states (122 atoms): 152 s on 32 vCPUs (Intel Xeon).", "r²SCAN+rVV10 single point on a slab in our DFT code, with a search for lower electronic states (122 atoms): 336 s on 32 vCPUs (Intel Xeon).", "optB88-vdW single point on a slab in our DFT code, with a search for lower electronic states (122 atoms): 152 s on 32 vCPUs (AMD EPYC).", "RPBE single point on a slab in our DFT code, with a search for lower electronic states (122 atoms): 120 s on 32 vCPUs (Intel Xeon).", "rev-vdW-DF2 force constants of an adsorbate by finite differences in our DFT code, 3 runs (122 atoms): 788 to 1,603 s each on 16 vCPUs (Intel Xeon)."]}